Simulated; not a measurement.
{"formula": "TiNb6Mn2", "space_group": "C2/m", "property": "electric field gradients and quadrupole couplings", "method": {"name": "r²SCAN", "program": "dft", "known_error": "In our tests on 74 crystals, none a known magnet or with a U, 83 quadrupole couplings lay typically 10% from the measured ones, but small ones can be far off, and in four salts with nearly degenerate d orbitals Fe's Mössbauer splittings were mostly 1.6 to 3 times too large."}, "notes": ["The gradients are for atoms at rest. Vzz is the tensor's principal value of largest size. A coupling is the size of eQVzz/h, for the isotope's tabulated quadrupole moment Q (Stone, IAEA, INDC(NDS)-0833, 2021). A site's number counts its element's sites in the structure's order.", "The gradients are those of the magnetic state, whose order, uneven filling of the orbitals or slight distortion can give a site a gradient or an asymmetry that the structure's symmetry forbids. Where it makes a site's atoms differ, the largest is given. An NQR line leaves out the hyperfine field of that order, which would split it.", "The remaining notes are on the crystal's structure and ground state.", "r²SCAN can give a metal moments that are too large, or that the real one lacks, and can choose the wrong order."], "caution": "Some of these results are doubtful; see the notes after them.", "structure": {"cell": {"a": 10.092, "b": 3.307, "c": 9.611, "beta": 108.48}, "sites": [["Ti", "2a", 0, 0, 0], ["Nb", "4i", -0.0083, 0, 0.3264], ["Nb", "4i", 0.325, 0, 0.1088], ["Nb", "4i", 0.3318, 0, 0.4456], ["Mn", "4i", 0.3395, 0, 0.7786]], "relaxed_in": "r²SCAN", "starting_structure": "a calculated one from the Alexandria database"}, "values": {"sites": {"Ti": {"Vzz_1e21_V_per_m2": 1.82, "asymmetry": 0.86, "isotope": "49Ti", "quadrupole_coupling_size_MHz": 10.8, "highest_NQR_line_MHz": 2.14}, "Nb1": {"Vzz_1e21_V_per_m2": 1.41, "asymmetry": 0.88, "Vzz_axis": "at 53° to its shortest bond (to Nb)", "isotope": "93Nb", "quadrupole_coupling_size_MHz": 10.9, "highest_NQR_line_MHz": 1.69}, "Nb2": {"Vzz_1e21_V_per_m2": 4.81, "asymmetry": 0.64, "Vzz_axis": "at 38° to its shortest bond (to Nb)", "isotope": "93Nb", "quadrupole_coupling_size_MHz": 37.2, "highest_NQR_line_MHz": 5.99}, "Nb3": {"Vzz_1e21_V_per_m2": 2.31, "asymmetry": 0.35, "Vzz_axis": "at 40° to its shortest bond (to Nb)", "isotope": "93Nb", "quadrupole_coupling_size_MHz": 17.9, "highest_NQR_line_MHz": 2.95}, "Mn": {"Vzz_1e21_V_per_m2": -1.95, "asymmetry": 0.96, "isotope": "55Mn", "quadrupole_coupling_size_MHz": 15.6, "highest_NQR_line_MHz": 4.14}}}, "ground_state": {"method": "r²SCAN", "program": "dft", "energy_above_hull_meV_per_atom": 79, "magnetic_order": "antiferromagnetic"}, "notes_on_the_results": {"notes": ["By Löwdin's projections, Nb1's d orbitals hold 4.44 electrons, and dxy + dx²−y² − (dxz + dyz)/2 − dz² is 0.00, with z along the axis of Vzz; Nb2's d orbitals hold 4.52 electrons, and dxy + dx²−y² − (dxz + dyz)/2 − dz² is −0.07, with z along the axis of Vzz; Nb3's d orbitals hold 4.41 electrons, and dxy + dx²−y² − (dxz + dyz)/2 − dz² is −0.08, with z along the axis of Vzz. These counts move charge from anions to cations, so they compare only between sites with like neighbours, and to about 0.03 electron. A positive imbalance makes Vzz more positive, but uneven p orbitals, which aren't counted, often outweigh it.", "At Ti and Mn, a coarser mesh of k-points may change the gradient by up to a quarter, or by 0.04 × 10²¹ V/m² where it is small.", "Where the asymmetry is near 1, Vzz's sign and axis say little."]}, "run_times": {"this_property": ["r²SCAN single point with electric field gradients, 2 runs (18 atoms, spin-polarised): 94 s (320 k-points) and 4.0 min (800 k-points) on 16 vCPUs (AMD EPYC).", "r²SCAN single point (18 atoms, 320 k-points, spin-polarised): 2.4 min on 16 vCPUs (AMD EPYC).", "Together these used 2.1 vCPU-hours."]}}